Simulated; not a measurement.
{"series": "recombinative desorption, as the site's atoms change (reaction: H* + H* → H₂(g); crystal: Si₀.₅Ge₀.₅; face: (001)-2×1; cover of the other sites: none; site: the two atoms of one dimer; strain: that of growth on Si)", "what_changes": "the site's atoms", "about": "These values are gathered from the members' own records, and the series may have further members that aren't given here. A pair of members is compared in the methods that have both. The methods disagree on it if two put it in opposite orders, each by more than any stated margin, and it's otherwise too close to tell if one is within that margin. Signs are counted likewise. A percentage is null where the mean size is within the margin. Agreement between methods doesn't show that they're right.", "quantities": [{"quantity": "the barrier from the lowest earlier minimum on the surface to the saddle, in eV", "methods_and_checks": ["Plane-wave PAW DFT on slabs in the DFT code, with no zero-point terms. A learned potential proposed the structures, r²SCAN+rVV10 converged them, and any other method is a single point on those. This sort of step missed our check against measurements. Against 6 measured barriers to the desorption of H₂ from Si, Ge and diamond, and of HCl and HBr from Ge, with zero-point terms added and the lowest of our mechanisms for each, r²SCAN+rVV10 was off by 0.33 eV on average (15% of their mean size), and too high in 4. On the same structures the error was 0.34 eV (15%) in HSE06-D3(BJ), 0.43 eV (19%) in rev-vdW-DF2, 0.49 eV (21%) in RPBE. Of 8 differences over 0.3 eV between those cases, r²SCAN+rVV10 had the right sign in 8, and was off by 0.63 eV (39%) on average. Most of the references rest on desorption peaks with an assumed prefactor, and are uncertain by about 15%. The largest misses, on diamond, are each for one mechanism. RPBE has no dispersion term, so can put a state that dispersion binds, as it does a large adsorbed molecule, far too high. The methods' agreement is therefore also counted without it."], "members": [{"member": "at the two atoms of one dimer (Ge–H and Ge–H)", "note": "Its own record lists a doubt.", "r²SCAN+rVV10": 2.0, "HSE06-D3(BJ)": 2.0, "rev-vdW-DF2": 1.73, "RPBE": 1.76}, {"member": "at the two atoms of one dimer (Si–H and Ge–H)", "note": "Its own record lists a doubt.", "r²SCAN+rVV10": 1.98, "HSE06-D3(BJ)": 1.95, "rev-vdW-DF2": 1.72, "RPBE": 1.74}, {"member": "at the two atoms of one dimer (Si–H and Si–H)", "r²SCAN+rVV10": 2.47, "HSE06-D3(BJ)": 2.42, "rev-vdW-DF2": 2.29, "RPBE": 2.3}], "agreement": {"margin": 0.03, "all methods but RPBE": {"on_each_member's_sign": {"agree": 3, "disagree": 0}, "on_each_pair's_order": {"agree": 2, "disagree": 0, "too_close_to_tell": 1}}, "all methods": {"on_each_member's_sign": {"agree": 3, "disagree": 0}, "on_each_pair's_order": {"agree": 2, "disagree": 0, "too_close_to_tell": 1}}, "HSE06-D3(BJ) against r²SCAN+rVV10": {"on_each_member's_sign": {"agree": 3, "disagree": 0}, "on_each_pair's_order": {"agree": 2, "disagree": 0, "too_close_to_tell": 1}, "mean_difference": -0.0267, "mean_absolute_difference_as_percent_of_the_mean_size": 1.2, "mean_absolute_difference_in_changes_between_members_as_percent_of_their_mean_size": 10.2}, "rev-vdW-DF2 against r²SCAN+rVV10": {"on_each_member's_sign": {"agree": 3, "disagree": 0}, "on_each_pair's_order": {"agree": 2, "disagree": 0, "too_close_to_tell": 1}, "mean_difference": -0.237, "mean_absolute_difference_as_percent_of_the_mean_size": 11.0, "mean_absolute_difference_in_changes_between_members_as_percent_of_their_mean_size": 18.4}, "RPBE against r²SCAN+rVV10": {"on_each_member's_sign": {"agree": 3, "disagree": 0}, "on_each_pair's_order": {"agree": 2, "disagree": 0, "too_close_to_tell": 1}, "mean_difference": -0.217, "mean_absolute_difference_as_percent_of_the_mean_size": 10.1, "mean_absolute_difference_in_changes_between_members_as_percent_of_their_mean_size": 14.3}}}, {"quantity": "the largest rise on the whole way from the reactants to the products, any desorption included, in eV", "methods_and_checks": ["Plane-wave PAW DFT on slabs in the DFT code, with no zero-point terms. A learned potential proposed the structures, r²SCAN+rVV10 converged them, and any other method is a single point on those. This sort of step missed our check against measurements. Against 6 measured barriers to the desorption of H₂ from Si, Ge and diamond, and of HCl and HBr from Ge, with zero-point terms added and the lowest of our mechanisms for each, r²SCAN+rVV10 was off by 0.33 eV on average (15% of their mean size), and too high in 4. On the same structures the error was 0.34 eV (15%) in HSE06-D3(BJ), 0.43 eV (19%) in rev-vdW-DF2, 0.49 eV (21%) in RPBE. Of 8 differences over 0.3 eV between those cases, r²SCAN+rVV10 had the right sign in 8, and was off by 0.63 eV (39%) on average. Most of the references rest on desorption peaks with an assumed prefactor, and are uncertain by about 15%. The largest misses, on diamond, are each for one mechanism. RPBE has no dispersion term, so can put a state that dispersion binds, as it does a large adsorbed molecule, far too high. The methods' agreement is therefore also counted without it."], "members": [{"member": "at the two atoms of one dimer (Ge–H and Ge–H)", "note": "Its own record lists a doubt.", "r²SCAN+rVV10": 2.0, "HSE06-D3(BJ)": 2.0, "rev-vdW-DF2": 1.73, "RPBE": 1.76}, {"member": "at the two atoms of one dimer (Si–H and Ge–H)", "note": "Its own record lists a doubt.", "r²SCAN+rVV10": 1.98, "HSE06-D3(BJ)": 1.95, "rev-vdW-DF2": 1.72, "RPBE": 1.74}, {"member": "at the two atoms of one dimer (Si–H and Si–H)", "r²SCAN+rVV10": 2.47, "HSE06-D3(BJ)": 2.42, "rev-vdW-DF2": 2.29, "RPBE": 2.3}], "agreement": {"margin": 0.03, "all methods but RPBE": {"on_each_member's_sign": {"agree": 3, "disagree": 0}, "on_each_pair's_order": {"agree": 2, "disagree": 0, "too_close_to_tell": 1}}, "all methods": {"on_each_member's_sign": {"agree": 3, "disagree": 0}, "on_each_pair's_order": {"agree": 2, "disagree": 0, "too_close_to_tell": 1}}, "HSE06-D3(BJ) against r²SCAN+rVV10": {"on_each_member's_sign": {"agree": 3, "disagree": 0}, "on_each_pair's_order": {"agree": 2, "disagree": 0, "too_close_to_tell": 1}, "mean_difference": -0.0267, "mean_absolute_difference_as_percent_of_the_mean_size": 1.2, "mean_absolute_difference_in_changes_between_members_as_percent_of_their_mean_size": 10.2}, "rev-vdW-DF2 against r²SCAN+rVV10": {"on_each_member's_sign": {"agree": 3, "disagree": 0}, "on_each_pair's_order": {"agree": 2, "disagree": 0, "too_close_to_tell": 1}, "mean_difference": -0.237, "mean_absolute_difference_as_percent_of_the_mean_size": 11.0, "mean_absolute_difference_in_changes_between_members_as_percent_of_their_mean_size": 18.4}, "RPBE against r²SCAN+rVV10": {"on_each_member's_sign": {"agree": 3, "disagree": 0}, "on_each_pair's_order": {"agree": 2, "disagree": 0, "too_close_to_tell": 1}, "mean_difference": -0.217, "mean_absolute_difference_as_percent_of_the_mean_size": 10.1, "mean_absolute_difference_in_changes_between_members_as_percent_of_their_mean_size": 14.3}}}, {"quantity": "the reaction energy, in eV", "methods_and_checks": ["Plane-wave PAW DFT on slabs in the DFT code, with no zero-point terms. A learned potential proposed the structures, r²SCAN+rVV10 converged them, and any other method is a single point on those. This sort of step missed our check against measurements. Against 6 measured barriers to the desorption of H₂ from Si, Ge and diamond, and of HCl and HBr from Ge, with zero-point terms added and the lowest of our mechanisms for each, r²SCAN+rVV10 was off by 0.33 eV on average (15% of their mean size), and too high in 4. On the same structures the error was 0.34 eV (15%) in HSE06-D3(BJ), 0.43 eV (19%) in rev-vdW-DF2, 0.49 eV (21%) in RPBE. Of 8 differences over 0.3 eV between those cases, r²SCAN+rVV10 had the right sign in 8, and was off by 0.63 eV (39%) on average. Most of the references rest on desorption peaks with an assumed prefactor, and are uncertain by about 15%. The largest misses, on diamond, are each for one mechanism. RPBE has no dispersion term, so can put a state that dispersion binds, as it does a large adsorbed molecule, far too high. The methods' agreement is therefore also counted without it."], "members": [{"member": "at the two atoms of one dimer (Ge–H and Ge–H)", "note": "Its own record lists a doubt.", "r²SCAN+rVV10": 1.22, "HSE06-D3(BJ)": 1.19, "rev-vdW-DF2": 0.81, "RPBE": 0.66}, {"member": "at the two atoms of one dimer (Si–H and Ge–H)", "note": "Its own record lists a doubt.", "r²SCAN+rVV10": 1.56, "HSE06-D3(BJ)": 1.52, "rev-vdW-DF2": 1.18, "RPBE": 1.04}, {"member": "at the two atoms of one dimer (Si–H and Si–H)", "r²SCAN+rVV10": 2.0, "HSE06-D3(BJ)": 1.94, "rev-vdW-DF2": 1.68, "RPBE": 1.53}], "agreement": {"margin": 0.03, "all methods but RPBE": {"on_each_member's_sign": {"agree": 3, "disagree": 0}, "on_each_pair's_order": {"agree": 3, "disagree": 0}}, "all methods": {"on_each_member's_sign": {"agree": 3, "disagree": 0}, "on_each_pair's_order": {"agree": 3, "disagree": 0}}, "HSE06-D3(BJ) against r²SCAN+rVV10": {"on_each_member's_sign": {"agree": 3, "disagree": 0}, "on_each_pair's_order": {"agree": 3, "disagree": 0}, "mean_difference": -0.0433, "mean_absolute_difference_as_percent_of_the_mean_size": 2.7, "mean_absolute_difference_in_changes_between_members_as_percent_of_their_mean_size": 3.8}, "rev-vdW-DF2 against r²SCAN+rVV10": {"on_each_member's_sign": {"agree": 3, "disagree": 0}, "on_each_pair's_order": {"agree": 3, "disagree": 0}, "mean_difference": -0.37, "mean_absolute_difference_as_percent_of_the_mean_size": 23.2, "mean_absolute_difference_in_changes_between_members_as_percent_of_their_mean_size": 11.5}, "RPBE against r²SCAN+rVV10": {"on_each_member's_sign": {"agree": 3, "disagree": 0}, "on_each_pair's_order": {"agree": 3, "disagree": 0}, "mean_difference": -0.517, "mean_absolute_difference_as_percent_of_the_mean_size": 32.4, "mean_absolute_difference_in_changes_between_members_as_percent_of_their_mean_size": 11.5}}}]}